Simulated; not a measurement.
{"formula": "La2Pd3Zn4Sn", "space_group": "P-4m2", "property": "relaxed structure and formation energy", "method": {"name": "r²SCAN", "program": "dft", "known_error": "On alloys and other crystals with few anions or none in our tests, it missed measured formation enthalpies by 0.05 eV per atom and volumes by 1.5% on average. Its competing phases and elements may have used any of our builds. Put on one zero, their energies agreed within 0.13 meV per atom in nine of ten, but about one magnetic run in fifty ended in another state."}, "notes": ["A learned potential took the relaxation's first steps, and DFT finished it. No distortion of lower symmetry was looked for, except any that an order of spins or orbitals brings, so the crystal may be unstable against one.", "The values with spin–orbit coupling rest on a further run, with no atom moved. All the others leave it out.", "The hull is built from a list of measured and predicted phases of these elements, in the same method. Most of those were relaxed by a learned potential and then loosely by DFT, which in a few left the potential's cell as it was.", "In our tests the cohesive energies of 22 transition metals missed by 0.4 eV per atom on average, and a compound carries its elements' errors in proportion.", "The states at the Fermi level are averaged over about 0.1 eV.", "A label such as Pd1 counts that element's sites, in the structure's order.", "Our list of phases has no other structure of this formula, so none was compared.", "r²SCAN puts grey tin, the reference for Sn, about 0.1 eV per atom too far below white tin, the metal (against the real difference in Mehl et al., arXiv:2010.07168). So a metal's formation energy can be about 0.1 eV too high for each Sn atom, as our fit to measured intermetallics also finds, with a wide scatter. That changes its energy above the hull only where elemental Sn is a competing phase."], "values": {"formation_energy_eV_per_atom": -0.637, "energy_above_hull_meV_per_atom": 70, "cohesive_energy_eV_per_atom": 3.57, "band_gap_eV": 0.0, "states_at_fermi_level_per_eV_per_atom": 0.56, "unenhanced_sommerfeld_coefficient_mJ_per_K2_per_mol_of_atoms": 1.31, "density_g_per_cm3": 8.07, "volume_Å3_per_atom": 20.11, "magnetic_order": "none", "formation_energy_with_spin_orbit_eV_per_atom": -0.636, "band_gap_with_spin_orbit_eV": 0.0, "states_at_fermi_level_with_spin_orbit_per_eV_per_atom": 0.56, "dimensions_of_bonding": 3, "is_polar": false, "nearest_neighbours_Å": {"Pd–Zn": 2.52, "Zn–Sn": 2.66, "La–Zn": 3.26}, "neighbours": {"La": "8 Zn (4 at 3.26 and 4 at 3.43 Å), 6 Pd (4 at 3.27 and 2 at 3.55 Å) and 2 Sn at 3.55 Å", "Pd1": "4 Zn at 2.66 Å, 4 Sn at 3.01 Å and 4 La at 3.55 Å [distorted cuboctahedron]", "Pd2": "5 Zn (1 at 2.52 and 4 at 2.56 Å) and 4 La at 3.27 Å", "Zn1 and Zn2": "4 Pd at 2.56 Å, 4 Zn at 3.01 Å and 4 La at 3.43 Å [distorted cuboctahedron]", "Zn3": "3 Pd (1 at 2.52 and 2 at 2.66 Å), 2 Sn at 2.66 Å and 4 La at 3.26 Å", "Sn": "4 Zn at 2.66 Å, 4 Pd at 3.01 Å and 4 La at 3.55 Å [distorted cuboctahedron]"}, "lowest_mixture_of_other_formulas": [{"formula": "LaPd2Zn3", "space_group": "P6/mmm", "share_of_atoms": 0.6, "formation_energy_eV_per_atom": -0.64, "structure_is_by_analogy": true}, {"formula": "LaPdSn", "space_group": "P-62m", "share_of_atoms": 0.15, "formation_energy_eV_per_atom": -0.985, "structure_is_from": "the Materials Project"}, {"formula": "LaZnSn", "space_group": "P6_3/mmc", "share_of_atoms": 0.15, "formation_energy_eV_per_atom": -0.77, "structure_is_from": "the Materials Project"}, {"formula": "PdZn", "space_group": "P4/mmm", "share_of_atoms": 0.1, "formation_energy_eV_per_atom": -0.596, "structure_is_from": "the Materials Project"}], "energy_above_that_mixture_meV_per_atom": 70}, "structure": {"cell": {"a": 4.263, "c": 11.063}, "sites": [["La", "2g", 0, 0.5, 0.2571], ["Pd", "1a", 0, 0, 0], ["Pd", "2g", 0, 0.5, 0.6276], ["Zn", "1c", 0.5, 0.5, 0.5], ["Zn", "1d", 0, 0, 0.5], ["Zn", "2g", 0, 0.5, 0.8557], ["Sn", "1b", 0.5, 0.5, 0]], "relaxed_in": "r²SCAN", "before_relaxation": {"source": "a calculated one from the Alexandria database", "space_group": "P-4m2", "cell": {"a": 4.237, "c": 11.426}, "sites": [["La", "2g", 0, 0.5, 0.2596], ["Pd", "1a", 0, 0, 0], ["Pd", "2g", 0, 0.5, 0.6326], ["Zn", "1c", 0.5, 0.5, 0.5], ["Zn", "1d", 0, 0, 0.5], ["Zn", "2g", 0, 0.5, 0.8548], ["Sn", "1b", 0.5, 0.5, 0]]}}, "notes_on_the_results": {"notes": ["The formation energy is relative to double hcp La, fcc Pd (ferromagnetic in r²SCAN, unlike the real metal; the moments lower that metal by about 10 meV per Pd atom), hcp Zn and grey Sn.", "No lower state came from starting with parallel or opposed spins."]}, "run_times": {"relaxation_and_ground_state": ["The learned potential PET-MAD, first guess at the structure, which DFT may not use (10 atoms): 12 s on 4 vCPUs (Intel Xeon).", "r²SCAN single point, 8 runs (10 atoms): from 10 s (196 k-points, light settings) to 28 s (196 k-points, spin-polarised, light settings) on 4 vCPUs (AMD EPYC), summing to 2.5 min.", "r²SCAN single point, 4 runs (20 atoms, spin-polarised, light settings): from 15 s (98 k-points) to 37 s (108 k-points) on 16 vCPUs, summing to 1.8 min.", "r²SCAN relaxation, 2 runs (10 atoms): 13 s (196 k-points, 6 steps) and 17 s (432 k-points, 5 steps) on 16 vCPUs (AMD EPYC).", "r²SCAN single point with band energies (10 atoms, 256 k-points, bands at 121 k-points): 14 s on 16 vCPUs (AMD EPYC).", "r²SCAN single point with density of states (10 atoms, 147 k-points, 1,176-point k-mesh for the density of states): 16 s on 16 vCPUs (AMD EPYC).", "r²SCAN+SOC single point with density of states (10 atoms, 147 k-points, 1,176-point k-mesh for the density of states): 37 s on 16 vCPUs (AMD EPYC).", "Together these used 65 vCPU-minutes."]}}